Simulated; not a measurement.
{"series": "Exchange of hydroxide, oxide or water for L, with a charge of −1, and a proton, to give Nb(V) with 2 × L, at a net charge of 0", "what_changes": "the ligand L", "about": "These values are gathered from the members' own records, and the series may have further members that aren't given here. A pair of members is compared in the methods that have both. The methods disagree on it if two put it in opposite orders, each by more than any stated margin, and it's otherwise too close to tell if one is within that margin. Signs are counted likewise. A percentage is null where the mean size is within the margin. Agreement between methods doesn't show that they're right.", "quantities": [{"quantity": "log₁₀ K of exchange, with 12 outer waters", "methods_and_checks": ["Single points in def2-TZVPD and SMD water, with any CCSD(T) in a local approximation (DLPNO) and near its basis limit, on B3LYP-D4's structures and vibrations of the lowest forms that a learned potential proposed, at 25 °C. Any CCSD(T) has ωB97M-V's outer waters. All methods share their arrangements, which scatter by about 6 kJ/mol a solute, so small differences between members may be chance. We found too few measured constants of this sort to check it. As a rough guide, this is the check of our binding constants. Against 553 binding constants that were measured, or follow from measured constants, ωB97M-V's values with 12 outer waters were 2.5 powers of ten off on average (50% of their mean size), with a mean error of +1.8.", "The local approximation can err more for a metal's oxo ions than for other species. On seven such reactions it was within 0.04 eV of canonical CCSD(T) for four, and off by 1.0, 2.2 and 2.3 powers of ten for the rest, the last being for HMnO₄'s pKa with no outer waters, which it puts at −2.0 against the canonical −4.3 (about 50% off)."], "members": [{"member": "chloride, as Cl⁻", "note": "[NbOCl(OH)₂(H₂O)₂] + Cl⁻ + H⁺ ⇌ [NbOCl₂(OH)(H₂O)₂] + H₂O.", "ωB97M-V": -1.2, "r²SCAN-D4": -2.3, "CCSD(T)": 1.5}, {"member": "sulfate, as HSO₄⁻", "note": "[Nb(SO₄)(OH)₃(H₂O)₂] + HSO₄⁻ + H⁺ ⇌ [NbO(HSO₄)(SO₄)(H₂O)₃] + H₂O.", "ωB97M-V": -4.4, "PBE0-D3(BJ)": -5.9, "r²SCAN-D4": -8.0}]}, {"quantity": "log₁₀ K of exchange, with no outer waters", "methods_and_checks": ["Single points in def2-TZVPD and SMD water, with any CCSD(T) in a local approximation (DLPNO) and near its basis limit, on B3LYP-D4's structures and vibrations of the lowest forms that a learned potential proposed, at 25 °C. Each species' form was chosen by ωB97M-V, allowing for outer waters, and so needn't be its lowest without them, or in another method. We found too few measured constants of this sort to check it. As a rough guide, this is the check of our binding constants. Against 553 binding constants that were measured, or follow from measured constants, ωB97M-V's values with no outer waters were 9.3 powers of ten off on average (185% of their mean size), with a mean error of +9.3.", "The local approximation can err more for a metal's oxo ions than for other species. On seven such reactions it was within 0.04 eV of canonical CCSD(T) for four, and off by 1.0, 2.2 and 2.3 powers of ten for the rest, the last being for HMnO₄'s pKa with no outer waters, which it puts at −2.0 against the canonical −4.3 (about 50% off)."], "members": [{"member": "chloride, as Cl⁻", "note": "[NbOCl(OH)₂(H₂O)₂] + Cl⁻ + H⁺ ⇌ [NbOCl₂(OH)(H₂O)₂] + H₂O.", "ωB97M-V": 3.3, "PBE0-D3(BJ)": 6.9, "r²SCAN-D4": 5.5, "LC-ωPBE-D3(BJ)": 6.6, "CCSD(T)": 7.5}, {"member": "sulfate, as HSO₄⁻", "note": "[Nb(SO₄)(OH)₃(H₂O)₂] + HSO₄⁻ + H⁺ ⇌ [NbO(HSO₄)(SO₄)(H₂O)₃] + H₂O.", "ωB97M-V": -3.7, "PBE0-D3(BJ)": -2.7, "r²SCAN-D4": -4.5, "LC-ωPBE-D3(BJ)": -1.4}]}, {"quantity": "the product's shortest bond from the centre to that ligand, in Å", "methods_and_checks": ["B3LYP-D4 in C-PCM water, with no outer waters. Each species' form was chosen by ωB97M-V, allowing for outer waters, and so needn't be its lowest without them, or in another method."], "members": [{"member": "chloride, as Cl⁻", "note": "In [NbOCl₂(OH)(H₂O)₂].", "B3LYP-D4": 2.419}, {"member": "sulfate, as HSO₄⁻", "note": "In [NbO(HSO₄)(SO₄)(H₂O)₃].", "B3LYP-D4": 2.123}]}]}